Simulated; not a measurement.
{"property": "adsorption energy", "adsorbate": "HCl", "adsorbate_name": "hydrogen chloride", "adsorbate_formula": "HCl", "surface": "bare ZrN(100)", "series": ["Adsorption of the hydrides of Si, P, S and Cl on bare ZrN(100), changing the element", "Adsorption of the hydrogen halides on bare ZrN(100), changing the halogen", "Adsorption of HCl on the bare (100) faces of cubic nitrides and carbides, changing the compound"], "definition": "The energy of the slab with one adsorbate, less those of the relaxed clean slab and the free adsorbate, so that a negative one means binding. It has no zero-point, thermal or spin–orbit term.", "method": "Plane-wave PAW DFT, with a dipole correction and Gaussian smearing of 0.2 eV, extrapolated to none. r²SCAN+rVV10 relaxed the slabs at a cutoff of 570 eV with a shifted 2×2 mesh, and their energies are single points with a Γ-centred 3×3 mesh. rev-vdW-DF2, vdW-DF2 and RPBE each relaxed the lowest structure and its references again, with no search of its own (so a looser form may be lower in it) and with the slab scaled to its own lattice, at 510 eV (570 for vdW-DF2). The free adsorbate is in a box, at Γ with 0.01 eV of smearing. The DFT code's cutoffs are the middle of a smooth edge, and its single points have its search for lower electronic states. The slab's runs have no spin.", "slab": "The slab was cut from the bulk crystal, with 4 atomic layers. The lowest 2 are held at the bulk's places. Its cell has 52 Zr and 52 N, and one adsorbate on one side, which is 0.73 per nm².", "search": "The learned potential PET-MAD with D3 and another learned potential proposed poses from 208 starts and 24 further moves. DFT took a few steps in 18 trials, and went on to relax 12. The search was for the whole molecule, and didn't look for its reactions, whose products may lie much lower. Starts were put in contact, so a barrier may lie between the gas and a structure here.", "known_errors": "Against 5 measured energies of small molecules on RuO₂, IrO₂ and TiN, r²SCAN+rVV10 failed our check. It missed them by 0.47 eV on average (41% of their mean), mostly binding too strongly. The other methods' errors in the energies were 31% in rev-vdW-DF2, 17% in vdW-DF2 and 36% in RPBE. None of those adsorbates split or took the slab's atoms. Against the RPA on its own structures, on Cu, Ru, Mo and TiN, r²SCAN+rVV10 bound molecules more strongly by 0.42 eV on average (44%, in 38 cases), and atoms and radicals by 0.45 eV (12%, in 17). rev-vdW-DF2 did so by 21% and 13%. In 70 random cases, two searches that were at least as thorough as this one differed by over 0.05 eV in five (by up to 1.2 eV, or about 50%), and in a sixth only one of them found a minimum with the molecule whole. So a lower structure is missed in a few per cent or more. In 25 cases, 1.3 to 2 times the area moved the energy by 0.02 eV on average (1%), and 0.19 at most. On ten metallic faces two more held layers moved CO's and O's energies by 0.06 eV on average (2%), and by 0.13 at most.", "doubts": ["Some of these results are doubtful; see the notes after them."], "outcome": "No start stayed whole when DFT relaxed it, even one that began with no bond to the surface, so there is no value for the whole adsorbate. The rest is for the lowest product of those starts or of the same at other sites, which needn't be the lowest that there is.", "energy_of_that_product_eV": {"r²SCAN+rVV10": -2.86, "rev-vdW-DF2": -2.37, "vdW-DF2": -2.85, "RPBE": -2.04}, "agreement": "The 4 functionals agree on the sign. They span 0.82 eV, or 29% of r²SCAN+rVV10's value.", "in_r²SCAN+rVV10": {"geometry": {"about": "A bond here is a distance within 0.4 Å of the sum of two covalent radii, or 0.3 Å with H.", "binding": "It is split into Cl (bonded to the surface's Zr) and H (bonded to the surface's Zr). Within the adsorbate 1 Cl–H bond opened.", "bonds_to_the_surface": {"adsorbate Cl to surface Zr (which had 5 N among its neighbours)": {"ang": [2.47], "bond_index_ICOBI": [0.72]}, "adsorbate H to surface Zr (which had 5 N among its neighbours)": {"ang": [1.93], "bond_index_ICOBI": [0.7]}}, "height_of_its_lowest_Cl_over_the_outermost_N_and_Zr_ang": 2.61, "largest_move_in_the_slab_but_for_H_ang": {"Zr": 0.23}, "shortest_distance_to_its_periodic_images_ang": 7.14}, "rVV10's_term_within_the_whole_eV": -0.09, "bader_charges_e": {"net_on_the_adsorbate's_atoms": -1.37, "at_its_closest_bonds_before_and_after": {"adsorbate Cl": [-0.29, -0.75], "adsorbate H": [0.29, -0.62], "surface Zr (which had 5 N among its neighbours)": [1.99, 2.21]}}, "dipole_of_the_free_adsorbate_debye": 1.12, "work_function_clean_and_covered_eV": [2.3, 3.46], "d_band_centre_of_the_clean_site_from_the_fermi_level_eV": {"Zr": 1.4}, "other_relaxed_structures": [{"binding": "It is split into Cl (bonded to the surface's Zr) and H (bonded to the surface's N). Within the adsorbate 1 Cl–H bond opened.", "energy_from_the_same_zero_eV": -1.95}], "structure": {"about": "In Å, from the slab's nearest atom, with z along the outward normal.", "cell_ang": [[11.67, 0.0, 0.0], [0.0, 11.67, 0.0], [0.0, 0.0, 24.0]], "adsorbate": ["Cl -0.92 4.56 2.45", "H 0.01 -0.04 1.93"], "nearest_atoms_of_the_slab": ["Zr 0.00 0.00 0.00", "Zr -0.90 4.50 -0.02", "N 0.45 -2.24 -0.14", "N 2.25 0.46 -0.13", "N -2.25 -0.44 -0.13", "N -0.45 2.25 -0.17", "N -1.35 6.75 -0.16", "N -3.15 4.04 -0.15", "N 1.35 4.94 -0.15", "Zr 2.69 -1.79 -0.23", "Zr -1.80 -2.68 -0.23"]}}, "as_the_other_functionals_relaxed_it": {"rev-vdW-DF2": {"lattice_longer_by_percent": 0.0, "bond_from_its_Cl_to_Zr_ang": 2.48}, "vdW-DF2": {"lattice_longer_by_percent": 2.4, "bond_from_its_Cl_to_Zr_ang": 2.51}, "RPBE": {"lattice_longer_by_percent": 0.9, "bond_from_its_Cl_to_Zr_ang": 2.51}}, "orbital_levels_from_the_vacuum_eV": {"about": "An empty level within 1.2 eV of the vacuum is left out.", "r²SCAN+rVV10": {"free_adsorbate": {"highest_filled": -8.34}}}, "notes_on_the_results": {"doubts": ["In r²SCAN+rVV10, the DFT code gave the warning density_in_vacuum for the slab with the adsorbate.", "In rev-vdW-DF2, the DFT code gave the warning density_in_vacuum for the slab with the adsorbate.", "In RPBE, the DFT code gave the warning density_in_vacuum for the slab with the adsorbate."]}, "runs_below": "They are those on the slab with its adsorbate, and any that ran out of memory. The references' had like inputs, and are left out with their warnings. The first steps were stopped after six on purpose, which the DFT code can call a failure.", "run_times": ["relaxations with a learned potential, and not DFT (106 atoms): 18 s on one shared H100.", "search for poses with the learned potential PET-MAD-S 1.6.0 and D3 (106 atoms): 589 s on 16 vCPUs (AMD EPYC).", "r²SCAN+rVV10 first steps from several poses in the DFT code, 5 runs (106 atoms): 526 to 1,124 s each on 8 vCPUs (AMD EPYC).", "r²SCAN+rVV10 relaxation, 11 runs (106 atoms): 195 to 882 s each on 8 vCPUs (AMD EPYC).", "r²SCAN+rVV10 single point, 2 runs (106 atoms): 317 to 337 s each on 16 vCPUs (AMD EPYC).", "rev-vdW-DF2 relaxation (106 atoms): 152 s on 8 vCPUs (AMD EPYC).", "rev-vdW-DF2 single point (106 atoms): 49 s on 16 vCPUs (AMD EPYC).", "vdW-DF2 relaxation (106 atoms): 237 s on 8 vCPUs (AMD EPYC).", "vdW-DF2 single point (106 atoms): 115 s on 16 vCPUs (AMD EPYC).", "RPBE relaxation (106 atoms): 113 s on 8 vCPUs (AMD EPYC).", "RPBE single point (106 atoms): 110 s on 16 vCPUs (AMD EPYC)."]}